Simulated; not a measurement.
{"material": "amorphous Ta₉₅W₅ oxide", "family": "optical oxide films and glasses", "design": {"base": "Ta", "second": "W", "second_percent": 5, "third": null, "third_percent": 0, "fourth": null, "fourth_percent": 0}, "nominal_atomic_percent": {"O": 71.63, "Ta": 26.95, "W": 1.42}, "method": "The learned potential PET-MAD-S 1.6 cooled 6 melts of about 100 atoms (starting temperature 4000 to 4500 K) at 88 to 99 K/ps, with its pressure corrected to DFT's, to 45% of their starting temperature, and then to 300 K in a few ps. r²SCAN+rVV10 then relaxed each glass's atoms and volume at 0 K. Springs kept the hot anions from pairing. So fast a quench leaves more disorder than a real glass has, and the composition may really crystallise or unmix. VASP then calculated the cells in r²SCAN+rVV10 at one k-point, without spin. A cell counts as relaxed if no force is over 0.15 eV/Å. A learned potential proposes how the ions follow a strain or a field, and directions in which it slides are pinned. That can leave one cell's modulus a fifth too high. The moduli are Voigt's averages, an upper bound. Neighbours are counted within 1.32 times the cation's usual distance to its three nearest anions, and their means are over the cations. The mean bond length averages each kind of bond's median. The formation energy is from the elements' crystals and molecules, whose runs had their own cutoff and k-meshes, with no correction. The electrons' responses are plain r²SCAN's. The spectrum is of independent electrons on a finer mesh, with the empty bands raised by HSE06's shift. Tauc's line is fitted where α is 30,000 to 200,000 per cm, and no gap is given where it ends well below the cells' lowest transitions. The index is at 633 nm, from ε∞ in a finite field, with that spectrum's dispersion.", "check_against_measurements": {"summary": "Against measurements on dense films and bulk glasses of oxides and oxynitrides, this method's mean error, and its root-mean-square error in a change, were: density 1% low and 5% (45 cases); Young's modulus 18% low and 21% (29 cases); index 1% high and 3% (34 cases); dielectric constant κ 3% low and 37% (76 cases); Tauc gap 13% low and 23% (31 cases, and 1 with no value). Over amorphous materials of all sorts, they were 1% high and 2% for 50 bond lengths, and 1% high and 13% for 53 coordination numbers. No formation energy or thermal conductivity was compared.", "properties": {"density": {"bar": "met", "least_change_taken_as_resolved": "12%"}, "Young's modulus": {"bar": "missed, with an error in a change of 21% (23% among films), against a bar of 11% and 64% for predicting no change", "least_change_taken_as_resolved": "26%"}, "refractive index": {"bar": "missed, with an error in a change of 4.1% among films, against a bar of 3.5% and 19% for predicting no change", "least_change_taken_as_resolved": "7%"}, "dielectric constant κ": {"bar": "missed, with an error in a change of 37% (45% among films), against a bar of 15% and 90% for predicting no change", "least_change_taken_as_resolved": "57%"}, "Tauc gap": {"bar": "missed, with an error in a change of 23%, against a bar of 9% and 39% for predicting no change", "least_change_taken_as_resolved": "26%"}, "mean bond length": {"bar": "missed, with an error in a change of 2.7% among films, against a bar of 2% and 22% for predicting no change", "least_change_taken_as_resolved": "4%"}, "mean coordination number": {"bar": "missed, with an error in a change of 13% (15% among films), against a bar of 10% and 69% for predicting no change", "least_change_taken_as_resolved": "17%"}}}, "density_g_per_cm3": {"mean": 7.546, "standard_error": 0.066, "cells": 6}, "youngs_modulus_gpa": {"mean": 98.853, "standard_error": 4.232, "cells": 6}, "refractive_index": {"mean": 2.129, "standard_error": 0.014, "cells": 4}, "static_dielectric_constant": {"mean": 20.143, "standard_error": 0.663, "cells": 4}, "tauc_gap_ev": {"mean": 4.46, "standard_error": 0.076, "cells": 4}, "mean_coordination": {"mean": 5.684, "standard_error": 0.035, "cells": 6}, "mean_bond_length_angstrom": {"mean": 1.953, "standard_error": 0.003, "cells": 6}, "formation_energy_ev_per_atom": {"mean": -2.987, "standard_error": 0.01, "cells": 6}, "reuss_lower_bound_on_youngs_modulus_gpa": 86.836, "neighbours": {"O": {"Ta": {"number": 2.137, "median_distance_angstrom": 1.956}, "W": {"number": 0.113, "median_distance_angstrom": 1.893}}, "Ta": {"O": {"number": 5.698, "median_distance_angstrom": 1.956}}, "W": {"O": {"number": 5.444, "median_distance_angstrom": 1.893}}}, "spectrum": {"note": "Near and below the gap it includes the defect states that so fast a quench leaves.", "photon_energy_ev": [3.5, 4.0, 4.5, 5.0, 5.5, 6.0, 6.5, 7.0, 7.5], "epsilon_2": [0.0, 0.003, 0.094, 0.734, 2.87, 4.764, 5.771, 5.666, 5.221]}, "notes_on_the_results": {"remarks": ["HSE06's highest filled and lowest empty levels at Γ, which may be a defect's, lie 4.51, 4.33, 3.97, 4.45 eV apart in the cells. It puts the six levels on each side of the gap 1.05 eV further apart, on average, than r²SCAN does.", "Tauc's line is fitted to the cells' mean r²SCAN spectrum of independent electrons, raised by that much, where α is 30,000 to 200,000 cm⁻¹. α first reaches 10,000 cm⁻¹ at 4.55 eV and 100,000 cm⁻¹ at 5.15 eV.", "The cells' own indices are 2.158, 2.113, 2.145, 2.099, and those cells' mean density is 7.521 g/cm³."]}, "run_times": ["melt and quench on the learned potential PET-MAD-S 1.6 (with VASP's single points, to correct its pressure), 6 runs (99 to 102 atoms): 6,195 to 11,674 s each on 4 vCPUs (AMD EPYC, Intel Xeon).", "r²SCAN+rVV10 relaxation in VASP, 6 runs (99 to 102 atoms): 720 to 4,163 s each on 16 vCPUs (AMD EPYC, Intel Xeon).", "r²SCAN response to a field in VASP, 4 runs (99 to 102 atoms): 2,577 to 5,263 s each on 16 vCPUs (AMD EPYC).", "r²SCAN+rVV10 force constants in VASP, 4 runs (99 to 102 atoms): 669 to 727 s each on 16 vCPUs (AMD EPYC, Intel Xeon).", "r²SCAN+rVV10 elastic constants in VASP, 6 runs (99 to 102 atoms): 1,139 to 1,977 s each on 16 vCPUs (AMD EPYC, Intel Xeon).", "HSE06 levels in VASP, 4 runs (99 to 102 atoms): 262 to 434 s each on 16 vCPUs (AMD EPYC, Intel Xeon).", "r²SCAN optical spectrum in VASP, 4 runs (99 to 102 atoms): 647 to 1,040 s each on 16 vCPUs (AMD EPYC).", "r²SCAN response to a field in VASP (again, by damped steps, as the Born charges had missed their sum rule) (99 atoms): 6,047 s on 16 vCPUs (AMD EPYC)."]}